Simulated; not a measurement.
{"formula": "BaMgCuAs2", "space_group": "I-4m2", "property": "Bader charges", "method": {"name": "r²SCAN, with Bader's analysis of the density", "program": "our DFT code", "known_error": "In our tests on over 100 crystals, our DFT code's and VASP's mean charges of an element differed by 0.01 e in the median, and by about 0.3 e at most, in perchlorates, where our DFT code's match a calculation with all the electrons."}, "notes": ["A Bader charge is not an oxidation state: in a salt it's usually smaller, and in an alloy it also counts how the atoms share the space.", "Our own script averages the atoms' charges, and gives any maximum of the density on a bond between two like atoms of a non-metal or metalloid to those atoms.", "Electrons between the atoms, as in an electride, count as an atom's unless the density has a maximum there."], "structure": {"cell": {"a": 4.225, "c": 12.915}, "sites": [["Ba", "2a", 0, 0, 0], ["Mg", "2c", 0, 0.5, 0.25], ["Cu", "2d", 0, 0.5, 0.75], ["As", "4e", 0, 0, 0.3641]], "relaxed_in": "r²SCAN", "starting_structure": "a calculated one from the Alexandria database"}, "values": {"mean_charges_e": {"Ba": 1.36, "Mg": 1.61, "Cu": 0.02, "As": -1.49}, "mean_basin_volumes_Å3": {"Ba": 27.1, "Mg": 6.0, "Cu": 17.0, "As": 32.5}}, "ground_state": {"method": "r²SCAN", "program": "our DFT code", "energy_above_hull_meV_per_atom": 75, "magnetic_order": "none"}, "run_times": {"this_property": ["Our DFT code, r²SCAN single point with Bader charges (5 atoms, 800 k-points): 20 s on 4 vCPUs (AMD EPYC)."]}}